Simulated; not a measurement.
{"film": "Rh", "face": "Rh(111)", "precursor": "Rh(EtCp)(CO)2", "co_reactants": ["O2"], "abbreviations": {"EtCpH": "1-ethylcyclopentadiene, C7H10", "EtCp": "ethylcyclopentadienyl, C7H9"}, "about": "A calculated cycle of thermal atomic layer deposition (ALD), in growth on one face of the film itself, so it says nothing of nucleation on another material. Its values are calculated, and use a measurement only where they say so. The precursor and the process may never have been tried, and volatility wasn't calculated. * marks an adsorbed species, (g) a gas and (s) a solid. Formulas show which atoms are joined, and no multiple bonds.", "caveat": "In rev-vdW-DF2's tests of this slab with Cl, CO and an adatom, a finer k-mesh than the energies' moved an energy of adsorption by up to 0.01 eV (0.6%), a wider cell (where the site was the same) by 0.04 eV (2.1%), and more held layers by 0.06 eV (3.0%), where the percentages are of those energies' mean size. The clean slab has no moment in rev-vdW-DF2, but r²SCAN+rVV10 has a magnetic state that is 3 meV an atom lower, which isn't used.", "series": ["Thermal ALD on Rh(111) with O2, in which the metal's precursor changes", "Thermal ALD on Rh(111) from Rh(EtCp)(CO)2, in which the co-reactant changes", "Thermal ALD from Rh(EtCp)(CO)2 and O2, in which the film or its face changes"], "conditions": "Rh(EtCp)(CO)2 at 10 Pa for 2 s, then O2 at 100 Pa for 10 s, each followed by 5 s in vacuum.", "method": {"slab": "The slab was cut from the crystal at rev-vdW-DF2's lattice (a = 3.811 Å), and is 6.6 Å thick, with its lowest 50% of atoms held.", "dft": "Plane-wave PAW DFT in our DFT code. Each adsorbed fragment and each step was calculated alone on a slab about 11 to 14 Å wide. Learned potentials proposed poses and paths, and rev-vdW-DF2 gave the structures and the adsorbates' harmonic vibrations. r²SCAN+rVV10, optB88-vdW and RPBE are single points on those. optB88-vdW is close kin to rev-vdW-DF2, so their agreement shows little. RPBE has no dispersion, and can leave a molecule unbound on those structures, which acts as a false barrier to its landing, so its kinetics means little for bulky precursors.", "network": "The steps were listed by rule: the loss of each ligand, the scissions of small fragments, chosen transfers of H and of ligands, and the ways to volatile products. A step outside that list may be faster. A metal complex or silane that any of our cycles doses is taken only in the pose in which it lands, even where a step makes it on the face. Some have a form that is lower by 0.2 to about 2 eV, so such a step can be far too slow. A larger ligand breaks down only by the one or two routes that a rough search with the learned potential PET-MAD found easiest, and takes H in one order. That choice matters: for one Ru precursor, adding other cycles' carbon fragments cut the growth 7 to 600 times, and the precursor's own deposition thousands of times.", "rates": "Harmonic transition-state theory, on the adsorbates' own modes less a saddle's lowest, with those under 50 cm⁻¹ raised to that, and ideal gases with their full entropy. There's no tunnelling, and equivalent paths count once. Diffusion and a molecule's landing in its adsorbed state are assumed to have no barrier. An atom joins or leaves a solid, with no barrier, as a bare adatom. On a flat face a lone one usually lies well above the solid, so the last ligand may leave more easily at a real step or island. A metal atom can also do so with one of the face's O, as at a kink, and in a further run with one halogen. Either can give etching, which may or may not be real. Where DFT's layers of a compound film's own elements, or of Al or Zn, gather into islands, atoms also pass straight between those and the solids, which can speed etching as well as growth, though a step's values are a lone adatom's. Other atoms first have to leave theirs.", "simulation": "Our own mean-field rate equations, with 15 sites a nm² and nothing fitted to measurements, ran from the clean face for up to 100 cycles. Residues can go on building up for thousands, so even a growth that isn't marked as still changing may later fall, or stop. By-products never return, one with a metal, Si or B but no C or H leaves no faster than its vapour pressure in that functional allows (where it isn't also a reactant, and the calculated solids and 100 Pa of O2 can make it up; RPBE's is often many powers of ten above the others', and can give false etching), and the face keeps its structure. In a cycle, residues stay on top and block the face, and a solid that their chemical potentials favour is only noted. The precursor was also run by itself, on the steps that all its cycles on this face share, and once more with its metal's carbides, nitrides, oxides and phosphides free to grow and one atomic layer of the film within reach. Any carbon of its own can also become graphite, with no barrier, in a third such run, and in no other. In those three its own O, and its N except on a nitride, are crowded as its other fragments are. No other solid has a surface of its own, so the model can miss the growth of an oxide that ends a real window. The cycles ended sooner only where they repeated exactly, or were very slow to integrate. Any others are marked as still changing if their deposit varied by over 5% plus 0.005 atoms a nm² in the last 30, unless they swing. A swing's mean can depend on the time steps. Bare foreign adatoms that are under 1e-20 a site name no solid, unless the face also holds islands of them, or bare carbon chains.", "crowding": "A fragment's binding weakens as in DFT's layers of it, or of one with the same two or more atoms other than H, and steeply beyond the densest, which a small cell can make too sharp for a large ligand. Any other, and NH3, is raised by the layer's spreading pressure times its van der Waals footprint, and if it's volatile by at most its binding. Any attraction in DFT's layers is left out, unless single atoms gather into islands. A gas with a calculated vapour pressure counts as volatile above 1e-4 Pa, a sharp switch that can itself start or stop the growth. Only this cycle's own layers lend their curves, so another cycle on this face may crowd the same fragment differently. A molecule that may lie on top of the layer takes almost no room, so one that evaporates slowly can pile up past a layer. A metal complex's saddle is raised as its reactants are, and any other by the mean of its two sides. There are no hydrogen bonds between unlike species, so NH3 and H2O are hindered too much. In 5678 of our rev-vdW-DF2 calculations of a fragment or a saddle in a layer of another, made after this rule was chosen, the mean rise was 0.52 eV, and 0.80 eV by this rule, whose mean error was 0.50 eV (77% of the rises' mean size). 40% of those layers were of O, CO, Cl or F, and 75% on pure metals. A full layer can jam, since a step's products need their whole size in it, which can give a false lack of growth. Growth can be very sensitive to those sizes: making one residue 7% smaller cut one cycle's a hundredfold, and giving fragments that differ only in H their own sizes, in place of one, moved some onsets by over 200 K, in several functionals alike. The model also assumes that H crowds only H, that bare metal atoms crowd only each other, that a co-reactant's own O, N, halogen, Si, B, Al or Zn species crowd only each other (but for O beside a halide or oxide precursor), and that all the rest crowd each other. In DFT's layers those groups do crowd each other. The assumption stands in for a real layer's defects and for reactions on top of it, so the groups' amounts can add up to more than a real face holds. One further run has a single group. Where a layer was calculated in two cells, and its lone fragment binds more strongly in the wider one than in the narrower, that gain counts as part of the crowding here, also for the fragments that take its curve, and so isn't in the printed steps."}, "checks_against_measurements": ["This model missed our pass mark against published processes (70% of each outcome right, and temperatures within 50 K, better than guessing their median and 75% in order). So did an earlier version, whose cases guided its changes. It ran at its own doses, on flat faces, and is fitted to no case, but wasn't built blind to any. Growth counted, self-limited or not, at any temperature that the paper tried, unless one foreign solid stayed favoured. The figures are rev-vdW-DF2's. Its new cases are too few for a pass. Of 6 processes that grew the metal, it grew it in 3, but all of those are just old cases with one more dose. In 6 that grew an oxide or a nitride, it grew no metal, but nothing else either. For 7 precursors, its temperatures of decomposition were a mean 219 K from the published ones (42% of the absolute temperature; +162 K with its sign), or 120 K (23%; +40 K) if their carbon can become graphite, against 85 K for guessing their median. Many of the published ones are only upper bounds, and one is disputed. On the old cases, which are no test of the changes, it grew the metal in 19 of the 24 that did (RPBE in 4, and rev-vdW-DF2 in 2 if every adsorbate crowds every other), and wrongly in 3 of the 11 that didn't. It was off by 78 K (16%; +58 K) in 18 lowest reported temperatures of growth, against 47 K for guessing, and by 267 K (50%; +255 K) in 8 of decomposition, or 126 K (24%; +37 K) with graphite, against 86 K. Temperatures outside 50 to 650 °C count as those ends, and without graphite 9 of the 15 precursors didn't decompose below 650 °C. Most of the processes that grew the metal burn the ligands of Ru, Rh or Ir, and none confirms the model's growth from a chloride, or of a silicide or an aluminide.", "Against the tabulated enthalpies of 26 whole reactions of 12 precursors (halides, carbonyls and RuO₄), for each molecule of precursor, the mean absolute error was 1.57 eV (47% of the mean size) in rev-vdW-DF2, 1.59 (47%) in r²SCAN+rVV10, 1.94 (57%) in optB88-vdW and 1.76 (52%) in RPBE. Every one was too far uphill in every method, so the methods' spread doesn't show this error. VASP repeated three of them in all but RPBE, and was a further 0.05 to 0.36 eV uphill (2% to 13% of the error). In rev-vdW-DF2, 93 differences between them of over 0.3 eV (5.1 on average) were 15% off, and 95% had the right sign. So rev-vdW-DF2 missed our pass mark (0.5 eV and 15%). For 3 that burn two precursors' ligands, the mean absolute error was 5.53 eV (8.9% of the mean size) in rev-vdW-DF2, 4.46 (7.1%) in r²SCAN+rVV10, 5.67 (9.1%) in optB88-vdW and 4.88 (7.8%) in RPBE. So rev-vdW-DF2 missed our pass mark (the same).", "Against 15 barriers of small molecules on Ru, Rh, Ir and NiAl, derived from measurements (three are those of functionals that match molecular beams, one of them RPBE), the mean absolute error was 0.41 eV (46% of the mean size) in rev-vdW-DF2, 0.50 (55%) in r²SCAN+rVV10, 0.35 (39%) in optB88-vdW and 0.16 (18%) in RPBE. On average rev-vdW-DF2 put the 7 from the gas 0.56 eV (77%) too low, the 5 splittings on the surface 0.29 eV (31%) too low and the 3 recombinations 0.28 eV (22%) too high. In rev-vdW-DF2, 29 differences between them of over 0.2 eV (0.87 on average) were 58% off, and 86% had the right sign. So rev-vdW-DF2 missed our pass mark (0.2 eV and 25%, with differences under 50% off and 85% right in sign). RPBE met it. Trends between faces are barely tested. No measured case had a halogen, a precursor or a large ligand, or was on Mo or a silicide.", "Against 9 binding energies of H, O and small molecules on Ru, Rh and Ir, derived from measurements, the mean absolute error was 0.33 eV (29% of the mean size) in rev-vdW-DF2, 0.49 (43%) in r²SCAN+rVV10, 0.33 (29%) in optB88-vdW and 0.29 (25%) in RPBE. In rev-vdW-DF2, all of them were too strong. RPBE's error is mostly that of NH₃ and two alkanes, which it binds too weakly or not at all. In rev-vdW-DF2, 7 differences between them of over 0.2 eV (0.61 on average) were 25% off, and 100% had the right sign. So rev-vdW-DF2 missed our pass mark (0.2 eV and 25%, with differences under 50% off and 85% right in sign). Trends between faces are barely tested. No measured case had a halogen, a precursor or a large ligand, or was on Mo or a compound."], "this_network": {"fragments": 101, "steps": {"with a saddle": 171, "with an estimated top": 2, "left out for want of a value": 1}, "layers": 11, "left_out": ["CH2* + O* → CH* + OH*"]}, "how_steps_are_given": "Each functional's list is the reaction energy and the barrier (electronic, in eV), and log10 of the rate constant per second at 200, 300 and 400 °C. All are for the bare face, and count from reactants that lie apart, so crowding changes them. A rate is the constant times each reactant's coverage, and a landing's is for one site at its dose's pressure. The bonds and the prefactor are rev-vdW-DF2's, and the prefactor goes with the electronic barrier at 300 °C. The lists of fastest steps rank only scissions, chosen transfers and desorption, and not additions or most other reverse steps, which may be faster.", "cycle": {"simulation": "rev-vdW-DF2's at 300 °C", "outcome": "self-limited growth", "its last cycle's balance for each Rh atom, to two figures, without traces but with side reactions, which an endless supply of gas can make huge": "Rh(EtCp)(CO)2(g) + 6.4 O2(g) → Rh(s) + 0.3 cyclo[C(CHCH3)CHCHCHCH](g) + 6.3 CO2(g) + 0.58 CO(g) + 1.8 H2(g) + 1.5 H2O(g)", "doubt": "For its gases to leave at 300 °C, the model's crowding has to weaken their binding: cyclo[C(CHCH3)CHCHCHCH]'s by at least 1.3 eV. On a real face they may stay, or react in another way.", "route": "One closed route along that cycle's net flows, for one unit of Rh. Others run beside it, so its net reaction needn't be the balance.", "net": {"reaction": "Rh(EtCp)(CO)2(g) + 41/4 O2(g) → Rh(s) + 9 CO2(g) + 9/2 H2O(g)", "electronic energy, and free energy at 200, 300 and 400 °C with each gas at 1 bar, in eV": {"rev-vdW-DF2": [-43.11, -43.93, -44.16, -44.39], "r²SCAN+rVV10": [-42.69, -43.51, -43.74, -43.97], "optB88-vdW": [-43.09, -43.91, -44.14, -44.37], "RPBE": [-42.3, -43.12, -43.35, -43.58]}, "agreement": "The functionals agree on the sign at 300 °C, where they differ by up to 0.81 eV, or 2% of its mean size.", "by_other_methods": {"about": "Enthalpy at 298 K, partly from measurement. The gases and the solid's free atoms are in each method, in Gaussians, with rev-vdW-DF2's vibrations. The atoms condense by their elements' measured enthalpies of sublimation (CRC Handbook, 2000), and a compound forms from its elements in rev-vdW-DF2. It has no spin–orbit coupling, whose lowering of a heavy atom would put deposition further downhill. No rate or simulation uses it. Against the tabulated enthalpies of 12 reductions of gaseous halides and oxides by H₂, the mean absolute error was 0.46 eV (20% of the mean size) in ωB97M-V, 0.55 (23%) in ωB97M(2) and 0.35 (15%) in CCSD(T). So ωB97M-V missed our pass mark (0.5 eV and 15%). On the 26 reactions by which the slabs' methods were checked, the mean absolute error was 0.72 eV (21% of the mean size) in ωB97M-V, 0.85 (25%) in ωB97M(2) and 0.32 (9.4%) in CCSD(T). On the 3 that burn ligands, the mean absolute error was 1.68 eV (2.7% of the mean size) in ωB97M-V, 1.68 (2.7%) in ωB97M(2) and 0.32 (2.1%) in CCSD(T) (on the 1 that gave a value). No scored case had Rh or Ir.", "enthalpy_at_25_°C_eV": {"CCSD(T)": -45.44, "ωB97M-V": -45.15, "ωB97M(2)": -44.65}}}, "doses": [{"dose": "Rh(EtCp)(CO)2", "sum": "Rh(EtCp)(CO)2(g) + 9/2 O* → Rh(s) + CCHCHCHCCHC* + 2 CO2(g) + 5/2 H2O(g)", "steps": [{"step": "Rh(EtCp)(CO)2(g) → Rh(EtCp)(CO)2*", "rev-vdW-DF2": [-3.37, 0.0, 3.7, 3.7, 3.6], "r²SCAN+rVV10": [-3.89, 0.0, 3.7, 3.7, 3.6], "optB88-vdW": [-3.41, 0.0, 3.7, 3.7, 3.6], "RPBE": [-1.35, 0.0, 3.7, 3.7, 3.6]}, {"step": "Rh(EtCp)(CO)2* → Rh(CO)2* + (EtCp)*", "note": "Its top is the highest of several saddles.", "rev-vdW-DF2": [-0.74, 0.33, 10.4, 10.8, 11.1], "r²SCAN+rVV10": [-0.96, 0.23, 11.5, 11.7, 11.9], "optB88-vdW": [-0.57, 0.37, 10.0, 10.5, 10.9], "RPBE": [-0.05, 0.88, 4.6, 6.0, 7.0], "bonds_at_the_saddle": "Rh–C 2.94 Å", "log10_prefactor": 13.7}, {"step": "(EtCp)* → cyclo[C(CHCH3)CHCHCHCH]* + H*", "rev-vdW-DF2": [-0.46, 0.34, 10.3, 10.8, 11.2], "r²SCAN+rVV10": [-0.56, 0.31, 10.7, 11.1, 11.4], "optB88-vdW": [-0.39, 0.43, 9.4, 10.1, 10.5], "RPBE": [-0.27, 0.48, 8.9, 9.7, 10.2], "bonds_at_the_saddle": "C–H 1.42 Å", "log10_prefactor": 13.8}, {"step": "cyclo[C(CHCH3)CHCHCHCH]* → cyclo[C(CHCH2)CHCHCHCH]* + H*", "rev-vdW-DF2": [-0.15, 0.6, 7.4, 8.3, 9.0], "r²SCAN+rVV10": [-0.24, 0.57, 7.7, 8.6, 9.2], "optB88-vdW": [-0.04, 0.71, 6.2, 7.4, 8.2], "RPBE": [0.04, 0.75, 5.9, 7.1, 7.9], "bonds_at_the_saddle": "C–H 1.34 Å", "log10_prefactor": 13.6}, {"step": "cyclo[C(CHCH2)CHCHCHCH]* → cyclo[C(CHCH)CHCHCHCH]* + H*", "rev-vdW-DF2": [0.0, 0.54, 8.7, 9.5, 10.0], "r²SCAN+rVV10": [-0.07, 0.51, 9.0, 9.7, 10.2], "optB88-vdW": [0.11, 0.64, 7.6, 8.5, 9.2], "RPBE": [0.12, 0.66, 7.4, 8.4, 9.1], "bonds_at_the_saddle": "C–H 1.61 Å", "log10_prefactor": 14.2}, {"step": "cyclo[C(CHCH)CHCHCHCH]* → cyclo[C(CHC)CHCHCHCH]* + H*", "rev-vdW-DF2": [0.0, 0.55, 8.5, 9.3, 9.9], "r²SCAN+rVV10": [-0.05, 0.56, 8.4, 9.3, 9.9], "optB88-vdW": [0.05, 0.62, 7.8, 8.8, 9.4], "RPBE": [0.02, 0.59, 8.0, 9.0, 9.6], "bonds_at_the_saddle": "C–H 1.59 Å", "log10_prefactor": 14.2}, {"step": "cyclo[C(CHC)CHCHCHCH]* → CHCHCHCHCCHC*", "rev-vdW-DF2": [0.27, 1.13, 1.5, 3.5, 4.9], "r²SCAN+rVV10": [0.23, 1.18, 0.9, 3.1, 4.5], "optB88-vdW": [0.34, 1.2, 0.8, 2.9, 4.4], "RPBE": [0.34, 1.2, 0.7, 2.9, 4.4], "bonds_at_the_saddle": "C–C 1.96 Å", "log10_prefactor": 13.5}, {"step": "CHCHCHCHCCHC* → CCHCHCHCCHC* + H*", "rev-vdW-DF2": [-0.17, 0.43, 9.6, 10.3, 10.7], "r²SCAN+rVV10": [-0.29, 0.35, 10.4, 10.9, 11.3], "optB88-vdW": [-0.1, 0.51, 8.8, 9.6, 10.2], "RPBE": [-0.12, 0.49, 9.0, 9.7, 10.3], "bonds_at_the_saddle": "C–H 1.55 Å", "log10_prefactor": 14.0}, {"step": "Rh(CO)2* → Rh(CO)* + CO*", "rev-vdW-DF2": [0.16, 0.29, 10.0, 10.6, 11.0], "r²SCAN+rVV10": [0.25, 0.35, 9.4, 10.1, 10.5], "optB88-vdW": [0.13, 0.24, 10.6, 11.0, 11.4], "RPBE": [0.0, 0.12, 11.8, 12.0, 12.2], "bonds_at_the_saddle": "Rh–O 3.14 Å", "log10_prefactor": 13.1}, {"step": "Rh(CO)* → Rh* + CO*", "rev-vdW-DF2": [0.14, 0.35, 9.2, 9.9, 10.3], "r²SCAN+rVV10": [0.17, 0.31, 9.6, 10.2, 10.6], "optB88-vdW": [0.18, 0.34, 9.3, 9.9, 10.4], "RPBE": [0.25, 0.42, 8.5, 9.3, 9.8], "bonds_at_the_saddle": "Rh–C 2.54 Å", "log10_prefactor": 12.9}, {"step": "Rh* → Rh(s)", "reaction_energy_eV": {"rev-vdW-DF2": -1.55, "r²SCAN+rVV10": -1.62, "optB88-vdW": -1.47, "RPBE": -1.36}}, {"step": "CO* + O* → CO2*", "times": "2", "rev-vdW-DF2": [0.95, 1.43, -2.1, 0.6, 2.5], "r²SCAN+rVV10": [1.12, 1.54, -3.2, -0.3, 1.7], "optB88-vdW": [0.86, 1.39, -1.6, 1.0, 2.9], "RPBE": [0.38, 1.36, -1.2, 1.3, 3.1], "bonds_at_the_saddle": "O–C 1.78 Å", "log10_prefactor": 13.2}, {"step": "CO2* → CO2(g)", "times": "2", "rev-vdW-DF2": [0.17, 0.17, 12.3, 12.4, 12.5], "r²SCAN+rVV10": [0.27, 0.27, 11.3, 11.6, 11.8], "optB88-vdW": [0.23, 0.23, 11.7, 11.9, 12.1], "RPBE": [-0.11, 0.0, 13.0, 13.1, 13.1], "log10_prefactor": 14.0}, {"step": "H* + O* → OH*", "times": "5", "rev-vdW-DF2": [0.29, 1.29, 0.6, 2.9, 4.5], "r²SCAN+rVV10": [0.29, 1.4, -0.6, 1.9, 3.7], "optB88-vdW": [0.25, 1.3, 0.4, 2.8, 4.4], "RPBE": [0.3, 1.27, 0.8, 3.1, 4.7], "bonds_at_the_saddle": "O–H 1.36 Å", "log10_prefactor": 14.2}, {"step": "2 OH* → H2O* + O*", "times": "5/2", "rev-vdW-DF2": [-0.26, 0.11, 12.1, 12.2, 12.2], "r²SCAN+rVV10": [-0.11, 0.26, 10.5, 10.9, 11.1], "optB88-vdW": [-0.26, 0.11, 12.1, 12.2, 12.2], "RPBE": [-0.53, 0.0, 13.0, 13.1, 13.1], "bonds_at_the_saddle": "O–H 1.32 Å, H–O 1.14 Å", "log10_prefactor": 13.2}, {"step": "H2O* → H2O(g)", "times": "5/2", "rev-vdW-DF2": [0.5, 0.5, 10.1, 10.8, 11.3], "r²SCAN+rVV10": [0.64, 0.64, 8.6, 9.6, 10.2], "optB88-vdW": [0.51, 0.51, 10.0, 10.7, 11.2], "RPBE": [0.08, 0.08, 13.0, 13.1, 13.1], "log10_prefactor": 15.2}]}, {"dose": "O2", "sum": "CCHCHCHCCHC* + 41/4 O2(g) → 7 CO2(g) + 2 H2O(g) + 9/2 O*", "steps": [{"step": "O2(g) → O2*", "times": "41/4", "rev-vdW-DF2": [-1.7, 0.0, 5.2, 5.1, 5.1], "r²SCAN+rVV10": [-1.71, 0.0, 5.2, 5.1, 5.1], "optB88-vdW": [-1.73, 0.0, 5.2, 5.1, 5.1], "RPBE": [-0.92, 0.0, 5.2, 5.1, 5.1]}, {"step": "O2* → 2 O*", "times": "41/4", "rev-vdW-DF2": [-2.72, 0.09, 12.3, 12.4, 12.5], "r²SCAN+rVV10": [-2.93, 0.15, 11.6, 11.9, 12.0], "optB88-vdW": [-2.72, 0.08, 12.4, 12.5, 12.6], "RPBE": [-2.58, 0.11, 12.0, 12.2, 12.3], "bonds_at_the_saddle": "O–O 1.65 Å", "log10_prefactor": 13.2}, {"step": "CCHCHCHCCHC* + O* → CCHCCHCHCHCO*", "rev-vdW-DF2": [0.11, 1.67, -4.5, -1.4, 0.7], "r²SCAN+rVV10": [0.18, 1.84, -6.3, -2.9, -0.5], "optB88-vdW": [0.1, 1.68, -4.6, -1.5, 0.7], "RPBE": [0.03, 1.68, -4.6, -1.5, 0.7], "bonds_at_the_saddle": "C–O 1.91 Å", "log10_prefactor": 13.3}, {"step": "CCHCCHCHCHCO* → CHCHCHCCHC* + CO*", "rev-vdW-DF2": [-0.47, 0.75, 6.4, 7.8, 8.7], "r²SCAN+rVV10": [-0.46, 0.83, 5.6, 7.0, 8.1], "optB88-vdW": [-0.41, 0.74, 6.6, 7.9, 8.8], "RPBE": [-0.6, 0.54, 8.6, 9.6, 10.2], "bonds_at_the_saddle": "C–C 1.81 Å", "log10_prefactor": 14.3}, {"step": "CHCHCHCCHC* → CCHCHCCHC* + H*", "rev-vdW-DF2": [-0.27, 0.34, 10.7, 11.1, 11.5], "r²SCAN+rVV10": [-0.34, 0.31, 10.9, 11.4, 11.7], "optB88-vdW": [-0.22, 0.39, 10.1, 10.6, 11.0], "RPBE": [-0.24, 0.37, 10.3, 10.8, 11.2], "bonds_at_the_saddle": "C–H 1.56 Å", "log10_prefactor": 14.1}, {"step": "CCHCHCCHC* + O* → CCHCHC(O)CHC*", "rev-vdW-DF2": [0.36, 1.25, 0.0, 2.3, 4.0], "r²SCAN+rVV10": [0.38, 1.45, -2.2, 0.5, 2.4], "optB88-vdW": [0.33, 1.14, 1.1, 3.2, 4.8], "RPBE": [0.3, 1.11, 1.4, 3.5, 4.9], "bonds_at_the_saddle": "C–O 2.02 Å", "log10_prefactor": 13.2}, {"step": "CCHCHC(O)CHC* → CCHCO* + CHCHC*", "rev-vdW-DF2": [0.11, 0.86, 4.7, 6.3, 7.4], "r²SCAN+rVV10": [0.06, 0.98, 3.4, 5.2, 6.5], "optB88-vdW": [0.14, 0.84, 5.0, 6.5, 7.6], "RPBE": [0.04, 0.66, 6.9, 8.1, 8.9], "bonds_at_the_saddle": "C–C 1.93 Å", "log10_prefactor": 13.9}, {"step": "CCHCO* → CHC* + CO*", "rev-vdW-DF2": [-0.61, 0.63, 8.0, 9.1, 9.9], "r²SCAN+rVV10": [-0.65, 0.71, 7.1, 8.4, 9.3], "optB88-vdW": [-0.57, 0.55, 8.8, 9.8, 10.5], "RPBE": [-0.71, 0.41, 10.3, 11.0, 11.6], "bonds_at_the_saddle": "C–C 2.02 Å", "log10_prefactor": 14.7}, {"step": "CHCHC* → CCHC* + H*", "rev-vdW-DF2": [0.23, 0.75, 6.4, 7.6, 8.4], "r²SCAN+rVV10": [0.19, 0.75, 6.4, 7.6, 8.4], "optB88-vdW": [0.32, 0.84, 5.5, 6.8, 7.8], "RPBE": [0.29, 0.81, 5.8, 7.1, 8.0], "bonds_at_the_saddle": "C–H 1.63 Å", "log10_prefactor": 14.2}, {"step": "CCHC* → CHC* + C*", "rev-vdW-DF2": [-0.02, 1.13, 2.1, 4.2, 5.6], "r²SCAN+rVV10": [-0.18, 1.13, 2.2, 4.2, 5.6], "optB88-vdW": [0.04, 1.13, 2.2, 4.2, 5.6], "RPBE": [0.07, 1.18, 1.6, 3.7, 5.2], "bonds_at_the_saddle": "C–C 2.15 Å", "log10_prefactor": 14.1}, {"step": "CHC* → CH* + C*", "times": "2", "rev-vdW-DF2": [-0.45, 0.87, 3.6, 5.2, 6.3], "r²SCAN+rVV10": [-0.57, 0.85, 3.9, 5.4, 6.5], "optB88-vdW": [-0.45, 0.86, 3.7, 5.2, 6.3], "RPBE": [-0.42, 0.87, 3.6, 5.1, 6.3], "bonds_at_the_saddle": "C–C 2.29 Å", "log10_prefactor": 12.8}, {"step": "CH* + O* → HCO*", "times": "2", "rev-vdW-DF2": [0.4, 1.68, -4.6, -1.5, 0.7], "r²SCAN+rVV10": [0.52, 1.84, -6.3, -2.9, -0.4], "optB88-vdW": [0.36, 1.69, -4.6, -1.5, 0.7], "RPBE": [0.28, 1.66, -4.4, -1.3, 0.9], "bonds_at_the_saddle": "C–O 1.81 Å", "log10_prefactor": 13.3}, {"step": "HCO* → CO* + H*", "times": "2", "rev-vdW-DF2": [-1.08, 0.34, 10.3, 10.8, 11.2], "r²SCAN+rVV10": [-1.15, 0.31, 10.7, 11.2, 11.5], "optB88-vdW": [-1.01, 0.39, 9.8, 10.4, 10.9], "RPBE": [-1.15, 0.35, 10.2, 10.8, 11.2], "bonds_at_the_saddle": "C–H 1.19 Å", "log10_prefactor": 13.9}, {"step": "C* + O* → CO*", "times": "3", "rev-vdW-DF2": [-0.96, 1.84, -6.1, -2.7, -0.3], "r²SCAN+rVV10": [-0.79, 2.03, -8.2, -4.4, -1.8], "optB88-vdW": [-1.0, 1.84, -6.1, -2.7, -0.3], "RPBE": [-1.24, 1.8, -5.7, -2.4, 0.0], "bonds_at_the_saddle": "C–O 1.86 Å", "log10_prefactor": 13.5}, {"step": "CO* + O* → CO2*", "times": "7", "values": "as above"}, {"step": "CO2* → CO2(g)", "times": "7", "values": "as above"}, {"step": "H* + O* → OH*", "times": "4", "values": "as above"}, {"step": "2 OH* → H2O* + O*", "times": "2", "values": "as above"}, {"step": "H2O* → H2O(g)", "times": "2", "values": "as above"}]}]}, "competing_reactions": {"fastest_steps_of_each_reactant_and_ligand": {"Rh(EtCp)(CO)2*": [{"step": "Rh(EtCp)(CO)2* → Rh(EtCp)(CO)* + CO*", "rev-vdW-DF2": [-0.55, 0.04, 12.6, 12.6, 12.7], "r²SCAN+rVV10": [-0.57, 0.02, 12.8, 12.8, 12.8], "optB88-vdW": [-0.49, 0.04, 12.6, 12.6, 12.7], "RPBE": [-0.53, 0.1, 11.9, 12.1, 12.2], "bonds_at_the_saddle": "Rh–C 2.46 Å", "log10_prefactor": 13.0}, {"step": "Rh(EtCp)(CO)2* → Rh(CO)2* + (EtCp)*", "values": "as above"}, {"step": "Rh(EtCp)(CO)2* → Rh(cyclo[C(CHCH3)CHCHCHCH])(CO)2* + H*", "rev-vdW-DF2": [-0.81, 0.53, 8.9, 9.6, 10.1], "r²SCAN+rVV10": [-1.08, 0.5, 9.3, 9.9, 10.4], "optB88-vdW": [-0.56, 0.62, 8.0, 8.9, 9.5], "RPBE": [0.07, 0.83, 5.7, 7.0, 7.9], "bonds_at_the_saddle": "C–H 1.57 Å", "log10_prefactor": 14.3}, {"step": "Rh(EtCp)(CO)2* → Rh(EtCp)(CO)2(g)", "rev-vdW-DF2": [3.37, 3.37, -16.7, -10.5, -6.2], "r²SCAN+rVV10": [3.89, 3.89, -22.2, -15.1, -10.1], "optB88-vdW": [3.41, 3.41, -17.1, -10.9, -6.5], "RPBE": [1.35, 1.35, 4.8, 7.2, 8.9], "log10_prefactor": 19.1}], "O2*": [{"step": "O2* → 2 O*", "values": "as above"}, {"step": "O2* → O2(g)", "rev-vdW-DF2": [1.7, 1.7, -1.0, 2.1, 4.2], "r²SCAN+rVV10": [1.71, 1.71, -1.1, 2.0, 4.1], "optB88-vdW": [1.73, 1.73, -1.3, 1.8, 3.9], "RPBE": [0.92, 0.92, 7.3, 8.9, 10.0], "log10_prefactor": 17.0}], "(EtCp)*": [{"step": "(EtCp)* → cyclo[C(CHCH3)CHCHCHCH]* + H*", "values": "as above"}, {"step": "(EtCp)* + O* → cyclo[C(CHCH3)CHCHCHCH]* + OH*", "rev-vdW-DF2": [-0.17, 1.08, 2.7, 4.5, 5.8], "r²SCAN+rVV10": [-0.27, 1.16, 1.8, 3.8, 5.2], "optB88-vdW": [-0.14, 1.08, 2.7, 4.5, 5.8], "RPBE": [0.03, 1.02, 3.3, 5.0, 6.2], "bonds_at_the_saddle": "C–H 1.44 Å, H–O 1.14 Å", "log10_prefactor": 14.0}], "CO*": [{"step": "CO* → CO(g)", "rev-vdW-DF2": [2.1, 2.1, -5.7, -1.9, 0.7], "r²SCAN+rVV10": [2.3, 2.3, -7.8, -3.7, -0.8], "optB88-vdW": [2.0, 2.0, -4.6, -1.0, 1.5], "RPBE": [1.58, 1.58, -0.2, 2.7, 4.6], "log10_prefactor": 16.6}, {"step": "CO* → C* + O*", "rev-vdW-DF2": [0.96, 2.8, -16.9, -11.8, -8.2], "r²SCAN+rVV10": [0.79, 2.83, -17.2, -12.1, -8.4], "optB88-vdW": [1.0, 2.84, -17.4, -12.2, -8.5], "RPBE": [1.24, 3.04, -19.5, -13.9, -10.0], "bonds_at_the_saddle": "C–O 1.86 Å", "log10_prefactor": 12.8}]}, "the_precursor_alone": {"about": "One dose and purge of the precursor on the clean face at 400 °C, in rev-vdW-DF2's simulation.", "gases_given_off_less_taken_up_per_nm2": {"H2(g)": 9.5, "CO(g)": 9.3, "Rh(EtCp)(CO)2(g)": -4.7, "cyclo[C(CHCH3)CHCHCHCH](g)": 1.8}, "left_on_each_nm2": {"CCHCHC(C)CHC*": 2.9}, "one_of_its_routes": "Rh(EtCp)(CO)2(g) → Rh(s) + cyclo[C(CHCH3)CHCHCHCH](g) + 2 CO(g) + 1/2 H2(g)", "steps": [{"step": "Rh(EtCp)(CO)2(g) → Rh(EtCp)(CO)2*", "values": "as above"}, {"step": "Rh(EtCp)(CO)2* → Rh(EtCp)(CO)* + CO*", "values": "as above"}, {"step": "Rh(EtCp)(CO)* → Rh(EtCp)* + CO*", "rev-vdW-DF2": [-0.06, 0.11, 11.5, 11.7, 11.9], "r²SCAN+rVV10": [-0.08, 0.08, 11.8, 12.0, 12.1], "optB88-vdW": [-0.01, 0.1, 11.6, 11.8, 12.0], "RPBE": [-0.15, 0.06, 12.0, 12.1, 12.2], "bonds_at_the_saddle": "Rh–C 2.71 Å", "log10_prefactor": 12.7}, {"step": "Rh(EtCp)* → Rh(cyclo[C(CHCH3)CHCHCHCH])* + H*", "rev-vdW-DF2": [-0.28, 0.82, 5.4, 6.6, 7.5], "r²SCAN+rVV10": [-0.47, 0.79, 5.7, 6.9, 7.7], "optB88-vdW": [-0.08, 0.92, 4.3, 5.7, 6.8], "RPBE": [0.58, 1.18, 1.5, 3.4, 4.8], "bonds_at_the_saddle": "C–H 1.57 Å", "log10_prefactor": 13.8}, {"step": "Rh(cyclo[C(CHCH3)CHCHCHCH])* → Rh* + cyclo[C(CHCH3)CHCHCHCH]*", "rev-vdW-DF2": [-0.01, 0.33, 9.3, 9.9, 10.3], "r²SCAN+rVV10": [0.01, 0.34, 9.1, 9.8, 10.2], "optB88-vdW": [-0.06, 0.29, 9.7, 10.2, 10.6], "RPBE": [0.03, 0.44, 8.1, 8.9, 9.4], "bonds_at_the_saddle": "Rh–C 2.57 Å", "log10_prefactor": 12.7}, {"step": "cyclo[C(CHCH3)CHCHCHCH]* → cyclo[C(CHCH3)CHCHCHCH](g)", "rev-vdW-DF2": [3.64, 3.64, -19.2, -12.5, -7.9], "r²SCAN+rVV10": [4.16, 4.16, -24.9, -17.2, -11.8], "optB88-vdW": [3.5, 3.5, -17.7, -11.3, -6.8], "RPBE": [1.64, 1.64, 2.0, 5.0, 7.1], "log10_prefactor": 19.4}, {"step": "CO* → CO(g)", "times": "2", "values": "as above"}, {"step": "2 H* → H2*, with no saddle by assumption", "times": "1/2", "note": "Many starts of H2* fell apart as they relaxed on the learned potential PET-MAD, so the simulation lets it split and rejoin with no saddle, beside any path that has one. DFT didn't test that.", "reaction_energy_eV": {"rev-vdW-DF2": 0.57, "r²SCAN+rVV10": 0.62, "optB88-vdW": 0.53, "RPBE": 0.53}}, {"step": "H2* → H2(g)", "times": "1/2", "rev-vdW-DF2": [0.47, 0.47, 9.4, 10.2, 10.7], "r²SCAN+rVV10": [0.65, 0.65, 7.4, 8.6, 9.3], "optB88-vdW": [0.39, 0.39, 10.3, 10.9, 11.3], "RPBE": [0.22, 0.22, 12.0, 12.3, 12.6], "log10_prefactor": 14.3}, {"step": "Rh* → Rh(s)", "values": "as above"}]}, "by_thermodynamics": {"about": "Each reactant's most favourable overall reaction by itself or with the film, whatever its rate, among the calculated solids and this network's gases, by rev-vdW-DF2's free energy at 300 °C.", "Rh(EtCp)(CO)2": {"reaction": "Rh(EtCp)(CO)2(g) → Rh(s) + 23/4 C(s) + CO2(g) + 9/4 CH4(g)", "electronic energy, and free energy at 200, 300 and 400 °C with each gas at 1 bar, in eV": {"rev-vdW-DF2": [-3.59, -4.76, -4.98, -5.18], "r²SCAN+rVV10": [-3.7, -4.86, -5.08, -5.29], "optB88-vdW": [-3.64, -4.8, -5.02, -5.23], "RPBE": [-2.69, -3.86, -4.08, -4.28]}, "agreement": "The functionals agree on the sign at 300 °C, where they differ by up to 1.00 eV, or 21% of its mean size."}, "O2": {"reaction": "Rh(s) + O2(g) → RhO2(s)", "electronic energy, and free energy at 200, 300 and 400 °C with each gas at 1 bar, in eV": {"rev-vdW-DF2": [-2.83, -1.84, -1.65, -1.45], "r²SCAN+rVV10": [-3.03, -2.04, -1.85, -1.66], "optB88-vdW": [-3.05, -2.07, -1.87, -1.68], "RPBE": [-1.83, -0.85, -0.65, -0.46]}, "agreement": "The functionals agree on the sign at 300 °C, where they differ by up to 1.22 eV, or 81% of its mean size."}}, "decomposition_in_the_gas": {"method": "Single points in Gaussian bases in our DFT code, on PBE0-D3(BJ) structures, for the single steps that a search with the learned potential OrbMol-v2 found likeliest. Saddles have transition-state theory's rates, and bonds that break without one a ceiling, from rejoining at every collision. The rates are for 10 Pa of the vapour in 100 Pa of N2, and are forward ones alone, so less is lost where the products rejoin. Surfaces, chains and routes of several steps aren't counted, and can be far faster. Against 5 measured rates of silanes' and aluminium alkyls' eliminations at high pressure, the rates were off by a mean factor of 18.1 in ωB97M-V, 19.8 in PBE0-D3(BJ) and 86.0 in r²SCAN-D4. As free-energy barriers, in ωB97M-V, 8 differences between them of over 0.2 eV (0.68 on average) were 29% off, and 100% had the right sign. So ωB97M-V missed our pass mark (tenfold, with differences under 50% off and 85% right in sign). No transition metal's rate was checked, nor the slowing at low pressure. These rates aren't in the simulation.", "Rh(EtCp)(CO)2": {"fastest_at_400_°C": "Rh(EtCp)(CO)2 → Rh(EtCp)(CO) + CO", "log10 of a ceiling on the calculated channels' forward rate per second at 200, 300 and 400 °C": {"ωB97M-V": [-4.7, -0.7, 2.1], "PBE0-D3(BJ)": [-7.9, -3.3, -0.1], "r²SCAN-D4": [-9.3, -4.5, -1.1], "ωB97M(2)": [-7.3, -2.9, 0.3], "CCSD(T)": [-6.4, -2.1, 0.9]}}, "O2": {"fastest_at_400_°C": "O2 → 2 O", "log10 of a ceiling on the calculated channels' forward rate per second at 200, 300 and 400 °C": {"ωB97M-V": [-48.3, -38.7, -32.0], "PBE0-D3(BJ)": [-49.1, -39.4, -32.5], "r²SCAN-D4": [-51.4, -41.2, -34.1], "ωB97M(2)": [-47.9, -38.4, -31.7], "CCSD(T)": [-45.8, -36.6, -30.2]}}}}, "simulated_growth": {"about": "Simulated every 25 °C. Growth is the metal's atoms a nm² in the last cycle, and counts from 0.15. It's unlimited, as in chemical vapour deposition, if it's over 30 or if a dose of the precursor by itself still deposits over a quarter as much after 200 to 1,900 s of it, on the shared steps, which lack any traps or routes that this cycle's add. That deposit may then still be changing, by tenfold or more. What one reactant deposits otherwise is named at about that share, and etching is a net loss of the metal. Such rates assume an endless supply of gas. Self-limited growth needn't be saturated, since the cycle may clear the residues that stop a reactant by itself. A window is where growth is self-limited, the metal's share of the deposit is within 9 at.% of the film's, the precursor doesn't go on depositing with its residues, and no foreign solid is named. One is named only if it's favoured at the end of every dose (in unlimited growth, of the precursor's), among the elements and the incomplete set of compounds, nearly all binary, that were calculated. The face also has to hold over one atom a nm² of each of its foreign elements, even if only in whole ligands, so a solid may be favoured within a window too. Of several, the one that gains most for each of its atoms is named, though another may be more stable. Wherever growth passed those tests as self-limited, up to five cycles were also run with the precursor's dose 100 times as long, and likewise with that of any co-reactant with Al or Zn. The precursor's part of a deposit is its metal, and that co-reactant's is all the rest. Unless that part was then under 4.5 atoms a nm², or under 7.5 times the usual growth, whole runs followed with the dose 10 and 100 times as long, and one that swings gives its mean. A rise from one length to the next is steep if each usual dose's length adds over 0.15 atoms a nm², and over a quarter of the usual growth. Growth doesn't count as self-limited where that part passes 45 atoms a nm² (80 for the precursor on a metal, with a co-reactant of Si or B, or with one of Al or Zn where the precursor alone deposits under 0.15) with or after a steep rise, even if it then levels off. Where the hundredfold dose gave under 45, but over 13.5 and over 22.5 times the usual growth, a dose 1,000 times as long was run too, which counts only if its own rise is steep. All those runs start from the clean face, which a longer dose can poison sooner, so a rise can be missed. The amounts are given up to 400 °C, and not for the further runs. All four functionals put every checked deposition from a halide, a carbonyl or RuO4 too far uphill, by about half of its enthalpy's mean size, so a lack of growth, or etching, may be false even where they agree.", "doubt": "The precursor's carbon has no sink in the model's main runs, so any that stays shuts the face, and limits the growth by assumption. A lack of deposition by the precursor alone, or a window's upper end, is therefore no sign that it's stable. In the other limit, if its carbon can also become graphite with no barrier, which may be too easy, the precursor alone first goes on depositing at 325 °C in rev-vdW-DF2. Only bare C atoms and chains become graphite, so any other fragments can jam the face, and delay that by over 100 K. RhO2 leaves as fast as its vapour pressure in the model allows at 350 to 400 °C in RPBE. That rate is an upper bound, and the pressure can be several powers of ten off, so any etching, onset or end of growth there is unsure. Whether rev-vdW-DF2 has a window rests on which adsorbates are assumed to crowd each other.", "rev-vdW-DF2": {"outcomes": {"50 to 125 °C": "no growth of Rh, with solid C favoured", "150 °C": "self-limited growth, with solid C favoured", "175 to 575 °C": "self-limited growth", "600 to 650 °C": "unlimited growth, with solid C favoured"}, "°C": [100, 150, 200, 250, 300, 350, 400], "Rh in a cycle": [0, 2.3, 3.1, 3.4, 4.2, 5.0, 7.7], "Rh from the precursor alone, with no sink for its carbon": [0, 0, 0, 0.0074, 0.013, 0.021, 0.024], "Rh from the precursor alone, if its residues can form solids, and its carbon graphite, with no barrier": [0, 0, 0, 12, 17], "C left in broken ligands by its first dose": [15, 20, 20, 20, 20, 20, 20], "at_125_°C_where_the_cycles_give_no_growth": {"left_on_each_nm2": {"O*": 14, "CCHC*": 2.3, "CCHCHC(C)CHC*": 0.97, "CHCCH*": 0.43}, "most_limiting_step": "None was confirmed. Making CH3CO* → CO* + CH3* ten times faster both ways raises the growth a few cycles later from 0.0021 to 0.0092, the most of 18 tried that pile up no residue, but that gain fades. Over the last 20 of 200 more cycles the mean growth is 0.00031 with that haste, and 0.001 without. No other step was followed so long."}}, "r²SCAN+rVV10": {"outcomes": {"50 to 175 °C": "no growth of Rh, with solid C favoured", "200 °C": "self-limited growth, with solid C favoured", "225 to 600 °C": "self-limited growth", "625 to 650 °C": "unlimited growth, with solid C favoured"}, "°C": [100, 150, 200, 250, 300, 350, 400], "Rh in a cycle": [0, 0, 1.9, 3.0, 3.0, 3.3, 4.2], "Rh from the precursor alone, with no sink for its carbon": [0.0077, 0, 0, 0, 0, 0, 0], "Rh from the precursor alone, if its residues can form solids, and its carbon graphite, with no barrier": [0.0077, 0, 0, 0, 0.022, 0.068, 7.9], "C left in broken ligands by its first dose": [14, 19, 21, 21, 21, 21, 21], "at_175_°C_where_the_cycles_give_no_growth": {"left_on_each_nm2": {"O*": 14, "CCHC*": 2.1, "CCHCHC(C)CHC*": 1.2, "CHCCH*": 0.72}, "most_limiting_step": "Rh(EtCp)(CO)2* → Rh(cyclo[C(CHCH3)CHCHCHCH])(CO)2* + H*, in the dose and purge of Rh(EtCp)(CO)2. Its barrier on the bare face is 0.50 eV. Made ten times faster both ways, it raises the growth a few cycles later from 0.0002 to 0.0011, the most of 1 tried that pile up no residue. Over the last 20 of 200 more cycles the mean growth is 0.00038 with that haste, and 0.0002 without."}}, "optB88-vdW": {"outcomes": {"50 to 125 °C": "no growth of Rh, with solid C favoured", "150 °C": "self-limited growth, with solid C favoured", "175 to 300 °C": "self-limited growth", "325 to 350 °C": "growth; the deposit rises steeply with a longer dose of Rh(EtCp)(CO)2, to several layers", "375 to 650 °C": "unlimited growth, with solid C favoured"}, "°C": [100, 150, 200, 250, 300, 350, 400], "Rh in a cycle": [0, 2.9, 3.8, 5.5, 13, 28, 73], "Rh from the precursor alone, with no sink for its carbon": [0.011, 0.011, 0.029, 0.028, 0.033, 0.053, 0.37], "Rh from the precursor alone, if its residues can form solids, and its carbon graphite, with no barrier": [0.011, 0.011, 0.27, 0.61, 110, 130], "atoms a nm² in a cycle with longer doses of Rh(EtCp)(CO)2": {"300 °C": {"times as long": [1, 10, 100], "Rh": [13, 35, 130]}, "325 °C": {"times as long": [1, 10, 100], "Rh": [18, 64, 220]}, "350 °C": {"times as long": [1, 10, 100], "Rh": [28, 110, 310]}}, "C left in broken ligands by its first dose": [15, 20, 20, 20, 20, 20, 20], "at_125_°C_where_the_cycles_give_no_growth": {"left_on_each_nm2": {"O*": 14, "CCHC*": 2.1, "CHCCH*": 0.78, "RhO(EtCp)*": 0.68}, "most_limiting_step": "Rh(EtCp)(CO)2* → Rh(cyclo[C(CHCH3)CHCHCHCH])(CO)2* + H*, in the dose and purge of Rh(EtCp)(CO)2. Its barrier on the bare face is 0.62 eV. Made ten times faster both ways, it raises the growth a few cycles later from 5.1e-06 to 4.8e-05, the most of 2 tried that pile up no residue. Over the last 20 of 200 more cycles the mean growth is 3.2e-05 with that haste, and 3.5e-06 without."}}, "RPBE": {"outcomes": {"50 to 125 °C": "no growth of Rh, with solid C favoured", "150 to 525 °C": "unlimited growth, with solid C favoured", "550 to 575 °C": "etching", "600 °C": "unlimited growth, with solid C favoured", "625 to 650 °C": "etching"}, "°C": [100, 150, 200, 250, 300, 350, 400], "Rh in a cycle": [0, 0.27, 360, 540, 1200, 1100, 730], "Rh from the precursor alone, with no sink for its carbon": [1.1, 0.35, 7.7, 10, 9.5, 28, 70], "Rh from the precursor alone, if its residues can form solids, and its carbon graphite, with no barrier": [1.1, 0.47, 120, 1800, 3800, 13000], "still_changing_in_the_last_cycle": "125 to 150 °C", "earlier_cycles_that_did_grow_where_the_last_doesn't,_if_ten_or_more": {"100 °C": 52, "125 °C": 22}, "C left in broken ligands by its first dose": [0.42, 4.9, 16, 16, 16, 17, 15], "at_125_°C_where_the_cycles_give_no_growth": {"left_on_each_nm2": {"O*": 8.1, "RhO(EtCp)*": 1.5, "CCHC*": 0.98, "CHCCH*": 0.37}, "most_limiting_step": "The face is still slowly filling with C and O, of which the doses remove less than they bring."}}, "rev-vdW-DF2, if every adsorbate crowds every other": {"50 to 300 °C": "no growth of Rh, with solid C favoured", "325 °C": "no growth of Rh, with solid RhO2 favoured", "350 to 400 °C": "self-limited growth, with solid C favoured", "425 to 500 °C": "self-limited growth", "525 to 650 °C": "unlimited growth, with solid C favoured"}}, "one_simulated_cycle": {"about": "Cycle 3 of rev-vdW-DF2's simulation at 300 °C, on each nm². Only the largest amounts are given.", "doses": [{"dose": "Rh(EtCp)(CO)2", "gases_given_off_less_taken_up": {"H2(g)": 7.0, "CO2(g)": 7.0, "Rh(EtCp)(CO)2(g)": -4.2, "CO(g)": 2.4, "H2O(g)": 1.9, "cyclo[C(CHCH3)CHCHCHCH](g)": 1.2}, "left_after_its_purge": {"O*": 3.8, "CCHCHCHCCHC*": 1.7, "CCHCHC(C)CHC*": 0.77, "CCHC*": 0.56, "CCHCHC*": 0.052}}, {"dose": "O2", "gases_given_off_less_taken_up": {"O2(g)": -27, "CO2(g)": 20, "H2O(g)": 4.5, "H2(g)": 0.48, "CH2CO(g)": 0.0056}, "left_after_its_purge": {"O*": 14}}]}, "simulated_window_up_to_400_°C": {"rev-vdW-DF2": "175 to 400 °C", "r²SCAN+rVV10": "225 to 400 °C", "optB88-vdW": "175 to 300 °C", "RPBE": "none", "agreement": "The functionals disagree on whether there is one.", "rev-vdW-DF2, if every adsorbate crowds every other": "none", "rev-vdW-DF2, if the steps whose tops weren't found have no barrier": "175 to 400 °C", "what the precursor's own deposition leaves of each window if its carbon can also become graphite with no barrier": {"rev-vdW-DF2": "175 to 325 °C", "r²SCAN+rVV10": "225 to 350 °C", "optB88-vdW": "175 to 300 °C"}, "caveat": "Within rev-vdW-DF2's window, a long dose of the precursor by itself favours solid C. It might go on decomposing on that solid, which the model can't show, so a real window may end far lower.", "solids_within_a_cycle": "At 300 °C rev-vdW-DF2 favours solid C after Rh(EtCp)(CO)2, by 0.83 eV an atom; and RhO2 after O2, by 0.40 eV an atom. The model keeps such atoms on top, for another dose to remove, so a real film may be less pure, or that solid.", "self-limited growth, without the window's other conditions": {"rev-vdW-DF2": "150 to 400 °C", "r²SCAN+rVV10": "200 to 400 °C", "optB88-vdW": "150 to 300 °C", "RPBE": "none"}}}